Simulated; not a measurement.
{"formula": "CdGeP2", "space_group": "I-42d", "property": "Seebeck coefficient against doping and temperature", "of": {"carriers": "holes"}, "method": {"name": "Boltzmann equation at a constant relaxation time, on r²SCAN's bands with spin–orbit coupling", "program": "The DFT code and BoltzTraP2 26.3.1", "known_error": "In our only tests with gaps over 1 eV in r²SCAN, on three oxides and TiCoSb, whose gaps reach 2.2 eV, it fell short of all 14 measured coefficients, typically by a third."}, "notes": ["BoltzTraP2 interpolated the bands from 184 k-points that symmetry leaves distinct, and misses further points near the edges by about 2 meV.", "Each mass is that of one parabolic band with as many holes and the same conductivity or Seebeck coefficient.", "The values without an axis are for grains of all orientations side by side.", "While one sign of carrier conducts, the coefficient depends on how the relaxation time changes with energy, and not on its length. The second set of values has scattering in proportion to the density of states, which in doped crystals missed measurements by more, nearly always falling short, and sometimes had the wrong sign.", "Doping only moves the Fermi level in the static crystal's bands, which is crude at 10²¹ per cm³. Phonon drag and polarons are left out, and whether the crystal can be so doped or so heated isn't calculated.", "The remaining notes are on the crystal's structure and ground state.", "The gap in r²SCAN is typically 20 to 30% too narrow, by our tests."], "structure": {"cell": {"a": 5.76, "c": 10.828}, "sites": [["Cd", "4a", 0, 0, 0], ["Ge", "4b", 0, 0, 0.5], ["P", "8d", 0.2834, 0.25, 0.125]], "relaxed_in": "r²SCAN", "starting_structure": "a measured one from the Crystallography Open Database"}, "values": {"net_doping_per_cm3": [1e+18, 1e+19, 1e+20, 1e+21], "seebeck_coefficient_microvolt_per_K": {"300 K": [382, 214, 116, 51], "600 K": [562, 370, 210, 96], "900 K": [659, 463, 279, 131]}, "seebeck_coefficient_with_scattering_by_density_of_states_microvolt_per_K": {"300 K": [270, 99, 29, 11], "600 K": [409, 219, 79, 21], "900 K": [500, 309, 138, 38]}, "seebeck_coefficient_by_axis_microvolt_per_K": {"a": {"300 K": [415, 242, 121, 51], "600 K": [578, 384, 214, 96], "900 K": [666, 469, 282, 132]}, "c": {"300 K": [350, 182, 108, 51], "600 K": [537, 348, 202, 95], "900 K": [647, 452, 273, 130]}}, "conductivity_over_relaxation_time_1e18_per_ohm_m_s": {"300 K": [0.081, 0.73, 5.8, 44], "600 K": [0.06, 0.59, 5.3, 41], "900 K": [0.049, 0.48, 4.6, 37]}, "conductivity_over_relaxation_time_by_axis_1e18_per_ohm_m_s": {"a": {"300 K": [0.059, 0.59, 5.7, 42], "600 K": [0.054, 0.54, 5.1, 40], "900 K": [0.046, 0.46, 4.5, 36]}, "c": {"300 K": [0.12, 1.0, 6.1, 46], "600 K": [0.071, 0.68, 5.6, 43], "900 K": [0.053, 0.53, 4.9, 38]}}, "undoped_seebeck_coefficient_microvolt_per_K": {"900 K": -349}, "undoped_seebeck_coefficient_with_scattering_by_density_of_states_microvolt_per_K": {"900 K": -670}, "undoped_seebeck_coefficient_by_axis_microvolt_per_K": {"a": {"900 K": -362}, "c": {"900 K": -325}}, "undoped_conductivity_over_relaxation_time_1e18_per_ohm_m_s": {"900 K": 0.0019}, "undoped_conductivity_over_relaxation_time_by_axis_1e18_per_ohm_m_s": {"a": {"900 K": 0.0018}, "c": {"900 K": 0.002}}, "undoped_carriers_of_each_sign_per_cm3": {"900 K": 1.1e+16}, "fermi_level_below_the_valence_band_top_eV": {"300 K": [-0.04, 0.03, 0.13, 0.32], "600 K": [-0.17, -0.05, 0.09, 0.3], "900 K": [-0.34, -0.16, 0.03, 0.27]}, "conductivity_mass_in_electron_masses": {"300 K": [0.35, 0.39, 0.48, 0.65], "600 K": [0.47, 0.48, 0.53, 0.69], "900 K": [0.58, 0.58, 0.61, 0.76]}, "seebeck_mass_in_electron_masses": {"300 K": [0.42, 0.5, 0.93, 1.7], "600 K": [0.85, 0.89, 1.1, 1.7], "900 K": [1.2, 1.2, 1.3, 1.7]}, "highest_power_factor_over_relaxation_time_1e10_W_per_m_K2_s": {"300 K": 12, "600 K": 38, "900 K": 64}, "doping_at_that_power_factor_per_cm3": {"300 K": 8e+20, "600 K": 9e+20, "900 K": 9e+20}, "seebeck_coefficient_at_that_power_factor_microvolt_per_K": {"300 K": 56, "600 K": 100, "900 K": 136}, "with_a_coefficient_of_at_least_100_microvolt_per_K": {"highest_power_factor_over_relaxation_time_1e10_W_per_m_K2_s": {"300 K": 8.9}, "doping_at_that_power_factor_per_cm3": {"300 K": 2e+20}, "seebeck_coefficient_at_that_power_factor_microvolt_per_K": {"300 K": 100}}, "gap_of_these_bands_eV": 1.25}, "ground_state": {"method": "r²SCAN", "program": "dft", "energy_above_hull_meV_per_atom": 0, "magnetic_order": "none"}, "notes_on_the_results": {"notes": ["The bands have a gap of 1.25 eV, against a gap of 1.25 eV without spin–orbit coupling.", "Within 0.3 eV of their top, the valence bands have maxima at Γ (one valley), at Γ (one valley, 0.21 eV lower) and at Γ (one valley, 0.27 eV lower).", "The undoped values hang on the gap, and the coefficient above all on the assumption that electrons and holes have the same relaxation time. At 900 K they hold only for a perfect crystal, since a real one's defects can outnumber so few carriers. At 300 and 600 K the gap is too wide for the sums to give them.", "The highest power factor is sought among the dopings of 10¹⁷ to 10²¹ per cm³ that give the coefficient the carriers' own sign, and leave the Fermi level within 0.5 eV of the gap. At 300 K its coefficient is under 100 μV/K in size, so the carriers' own conduction of heat would leave a poor thermoelectric."]}, "run_times": {"this_property": ["r²SCAN+SOC single point with band energies, 4 runs (8 atoms, 75 k-points): from 11 s (bands at 25 k-points) to 55 s (bands at 94 k-points) on 16 vCPUs (AMD EPYC), summing to 1.9 min.", "BoltzTraP2, band interpolation and Boltzmann transport (8 atoms, 16 bands, 184 irreducible k-points): 10 s on 4 vCPUs (Intel Xeon).", "BoltzTraP2, band interpolation and search for valleys (8 atoms, 16 bands, 184 irreducible k-points): 10 s on 4 vCPUs (Intel Xeon).", "Together these used 32 vCPU-minutes."]}}